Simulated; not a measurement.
{"molecule": "Mo(tBu)F5", "what": "How (tert-butyl)pentafluoromolybdenum ionises, takes up an electron and breaks into ions, in the gas", "formula": "C4H9F5Mo", "ligands": {"tBu": "tert-butyl"}, "about": "Each species is calculated as one molecule in vacuum, in its lowest form found. Molecules are chosen to fill series, and some have never been made.", "series": ["The ions of MoF5X, in the gas", "Ions by the loss of X from MoF5X, in the gas", "Ions by the loss of F from MoF5X, in the gas"], "method": {"program": "PySCF 2.15.1, with density fitting. Our own code converges most of its orbitals, by direct minimisation, moves the atoms, and does some of its sums in a faster order.", "structures": "Relaxed in ωB97X-D3(BJ) and def2-TZVP (def2-SVP on C and H past 12 atoms), with core potentials beyond Kr, and with diffuse s and p functions for an anion. Differences of its forces gave the harmonic vibrations. Hirshfeld's charges and spins rest on spherical, spin-restricted Hartree–Fock atoms in their ground configurations, with fractional fillings.", "search": "A neutral's shapes, conformers and spins were searched with the learned potential OrbMol-v2, and then with DFT. Each ion was relaxed in its likely spins, first in def2-SVP, from the neutral's structure, from forms that the potential proposed and, with up to 8 atoms, from stretched and bent ones. It's the lowest form that any start reached, even if its bonds changed. Other isomers weren't searched for, and may lie lower.", "energies": "Differences of single points on those structures, with all electrons and scalar relativity (X2C), in x2c-TZVPPall with diffuse s, p and d functions (on H, x2c-TZVPall with a diffuse s). Each electronic state is the lowest found in ωB97X-D3(BJ), and the other methods start from it. Open shells are unrestricted, and so is a singlet where that was found to lower it. The main method is ωB97M-V, whose VV10 term is added after convergence, and B2GP-PLYP is a double hybrid. Each species has the spin that is lowest in ωB97M-V, unless all three other functionals put another lower. PBE0, and r²SCAN more so, tend to spread a hole or an extra electron too widely, which makes such ions too stable. An anion counts only if it holds its electron, in ωB97M-V and at its own structure, since the energy of one that doesn't depends on the basis.", "shared_terms": "Every method's value includes the same spin–orbit shift, from two-component X2C with Boettger's screening, in a split-valence basis, with 30% exact and 70% non-collinear Slater exchange, whose spin part is scaled where a transition metal's spin would otherwise change. In tests that scaling itself lowered a state by up to 0.14 eV (2% of an ionisation energy), and which states had it isn't recorded. The shift can also miss much of a degenerate level's lowering, which matters most in small radicals of heavy metals. Adiabatic values and thresholds are for 0 K, with the same unscaled zero-point energies. Vertical ones have none. An affinity is positive where the anion lies below the neutral.", "neutrals_whose_search_was_refined_in_PBE0-D3(BJ)_in_dft": ["Mo(tBu)F5", "MoF5", "tBu"]}, "checks_against_measurements": ["On 24 measured vertical ionisation energies of transition metals' compounds (d⁰ and d¹⁰ halides and oxides, metallocenes and two carbonyls), ωB97M-V is off by a mean of 0.22 eV (2.3%), which passes the limit of 5% that was set beforehand, as do its trends. It had no case like this one, so this counts as unchecked.", "On 23 measured adiabatic ionisation energies of transition metals' compounds (small oxides, carbonyls, Cp compounds and three monofluorides), ωB97M-V is off by a mean of 0.22 eV (2.9%), which passes the limit of 5% that was set beforehand, as do its trends. It had no case like this one, so this counts as unchecked.", "On 36 measured adiabatic electron affinities of transition metals' compounds (mostly oxides and carbonyls, with only two halides), ωB97M-V is off by a mean of 0.20 eV (9.8%), which passes the limit of 12% that was set beforehand, as do its trends. It had no case like this one, so this counts as unchecked.", "On 14 measured vertical detachment energies (two thirds of them of metal halides' closed-shell anions), ωB97M-V is off by a mean of 0.13 eV (2.7%), but that is too few to judge. It gave no value for 1 more. Its mean signed error is -2.0%, and its largest is 0.22 eV. Its differences between related molecules are 17% off, and 5 of the 5 that are clearly not zero have the right sign. The other methods' mean errors are PBE0-D3(BJ) 11.1% on 14, r²SCAN-D4 15.0% on 14, B2GP-PLYP-D3(BJ) 5.4% on 14, CCSD(T) 1.2% on 14.", "On 16 measured thresholds of dissociative ionisation (of halomethanes, three hydrides and three carbonyls), ωB97M-V is off by a mean of 0.25 eV (2.1%), which passes the limit of 3% that was set beforehand, as do its trends. It had no case like this one, so this counts as unchecked.", "Vertical affinities and the other thresholds have no check of their own."], "check_of_the_search": "120 of these molecules, of up to 25 atoms, were drawn at random and calculated again from other starts, with twice the search. Of 63 main-group ones, 59 kept their ionisation energies and adiabatic affinity within 0.05 eV (about 0.5% of an ionisation energy), and in 1 a value changed by over 0.2 eV or only one search found the ion. Of 57 with a transition metal, 54 kept their ionisation energies and adiabatic affinity within 0.05 eV (about 0.5% of an ionisation energy), and in none a value changed by over 0.2 eV or only one search found the ion.", "check_in_a_second_code": "Psi4 1.11 repeated ωB97M-V's single points for 56 small molecules drawn at random, from its own first guess and with no search for the electronic state. Of 99 adiabatic ionisation energies and affinities, 88 agree within 0.02 eV (about 0.2% of an ionisation energy, or 1% of an affinity), and 9 differ by over 0.1 eV. In 8 of those Psi4's total energies are the higher, as they would be if it stopped in a higher state. The median difference is 0.3 meV. ", "ionisation": {"vertical_ionisation_energy": {"eV": {"ωB97M-V": 10.28, "PBE0-D3(BJ)": 10.1, "r²SCAN-D4": 9.8, "B2GP-PLYP-D3(BJ)": 10.24}, "agreement": "They agree on its sign, and span 0.48 eV (5% of ωB97M-V's).", "of_which_eV": {"spin–orbit": 0.0}}, "adiabatic_ionisation_energy": {"the_ion_is": "loosely held pieces", "eV": {"ωB97M-V": 7.12, "PBE0-D3(BJ)": 7.26, "r²SCAN-D4": 7.5, "B2GP-PLYP-D3(BJ)": 7.41}, "agreement": "They agree on its sign, and span 0.38 eV (5% of ωB97M-V's).", "of_which_eV": {"zero-point": -0.12, "spin–orbit": -0.01}}, "the_ion's_relaxation_from_the_neutral's_structure_in_ωB97M-V_eV": -3.02, "the_orbital_that_is_emptied_in_ωB97M-V": {"percent_on": {"C 2p": 38, "Mo 4d": 28, "F 2p": 16, "H 1s": 12}, "rms_radius_Å": 1.9, "without_that_electron_it_is_a": "doublet"}, "notes": ["Mo(tBu)F5⁺ has 1 stretched or broken Mo–C bond (4.00 Å). Without the long bond, its pieces are MoF5 (Hirshfeld charge +0.17) and C4H9 (Hirshfeld charge +0.83).", "A spectrum is unlikely to show the adiabatic value, since that form is so unlike the neutral, and a barrier may lie between them."]}, "attachment": {"vertical_electron_affinity": {"eV": {"ωB97M-V": 2.95, "PBE0-D3(BJ)": 2.78, "r²SCAN-D4": 2.4, "B2GP-PLYP-D3(BJ)": 2.76}, "agreement": "They agree on its sign, and span 0.55 eV (19% of ωB97M-V's).", "of_which_eV": {"spin–orbit": 0.0}}, "adiabatic_electron_affinity": {"eV": {"ωB97M-V": 3.52, "PBE0-D3(BJ)": 3.31, "r²SCAN-D4": 3.02, "B2GP-PLYP-D3(BJ)": 3.34}, "agreement": "They agree on its sign, and span 0.50 eV (14% of ωB97M-V's).", "of_which_eV": {"zero-point": 0.08, "spin–orbit": 0.0}}, "anion's_vertical_detachment_energy": {"eV": {"ωB97M-V": 3.96, "PBE0-D3(BJ)": 3.75, "r²SCAN-D4": 3.31, "B2GP-PLYP-D3(BJ)": 3.69}, "agreement": "They agree on its sign, and span 0.65 eV (16% of ωB97M-V's).", "of_which_eV": {"spin–orbit": 0.0}}, "the_ion's_relaxation_from_the_neutral's_structure_in_ωB97M-V_eV": -0.49, "the_extra_electron's_orbital_in_the_relaxed_anion_in_ωB97M-V": {"percent_on": {"Mo 4d": 70, "F 2p": 23, "beyond the free atoms' filled and partly filled shells": 6}, "rms_radius_Å": 1.3, "without_that_electron_it_is_a": "singlet"}}, "breaking": {"a_threshold_is": "The least energy that an electron has to bring, for two parts at rest in their lowest forms. An ion can appear later than that, since no barrier or rate of breaking is calculated, and attachment happens only at the molecule's resonances, which aren't calculated either. A negative threshold means that the step gives out energy. To break a bond into neutrals or an ion pair, an electron usually has to excite the molecule first, which can take several eV more than the energy given. Only the breaks that are listed were calculated, and another, such as one within a ligand or the loss of H2 or HX, may need less.", "breaks": [{"parts": [{"species": "MoF5", "name": "molybdenum pentafluoride", "spins": {"MoF5": "doublet", "MoF5⁺": "singlet", "MoF5⁻": "triplet"}, "in_ωB97M-V_eV": {"adiabatic ionisation energy": 10.23, "adiabatic electron affinity": 3.35}}, {"species": "tBu", "name": "tert-butyl radical", "spins": {"tBu": "doublet", "tBu⁺": "singlet", "tBu⁻": "singlet"}, "in_ωB97M-V_eV": {"adiabatic ionisation energy": 6.61, "adiabatic electron affinity": -0.14}}], "thresholds": [{"bond dissociation energy at 0 K": "Mo(tBu)F5 → MoF5 + tBu", "eV": {"ωB97M-V": 0.88, "PBE0-D3(BJ)": 0.85, "r²SCAN-D4": 1.1, "B2GP-PLYP-D3(BJ)": 1.08}, "agreement": "They agree on its sign, and span 0.25 eV (28% of ωB97M-V's).", "of_which_eV": {"zero-point": -0.19, "spin–orbit": -0.01}}, {"dissociative ionisation": "e⁻ + Mo(tBu)F5 → MoF5⁺ + tBu + 2 e⁻", "eV": {"ωB97M-V": 11.11, "PBE0-D3(BJ)": 10.92, "r²SCAN-D4": 10.77, "B2GP-PLYP-D3(BJ)": 11.05}, "agreement": "They agree on its sign, and span 0.34 eV (3% of ωB97M-V's).", "of_which_eV": {"zero-point": -0.14, "spin–orbit": 0.0}, "dissociation_energy_of_Mo(tBu)F5⁺_into_these_in_ωB97M-V_eV": 3.98}, {"dissociative ionisation": "e⁻ + Mo(tBu)F5 → MoF5 + tBu⁺ + 2 e⁻", "eV": {"ωB97M-V": 7.49, "PBE0-D3(BJ)": 7.6, "r²SCAN-D4": 7.88, "B2GP-PLYP-D3(BJ)": 7.79}, "agreement": "They agree on its sign, and span 0.39 eV (5% of ωB97M-V's).", "of_which_eV": {"zero-point": -0.18, "spin–orbit": -0.01}, "dissociation_energy_of_Mo(tBu)F5⁺_into_these_in_ωB97M-V_eV": 0.37}, {"dissociative attachment": "e⁻ + Mo(tBu)F5 → MoF5⁻ + tBu", "eV": {"ωB97M-V": -2.47, "PBE0-D3(BJ)": -2.32, "r²SCAN-D4": -1.79, "B2GP-PLYP-D3(BJ)": -2.17}, "agreement": "They agree on its sign, and span 0.68 eV (28% of ωB97M-V's).", "of_which_eV": {"zero-point": -0.22, "spin–orbit": 0.0}, "dissociation_energy_of_Mo(tBu)F5⁻_into_these_in_ωB97M-V_eV": 1.05}, {"dissociative attachment": "e⁻ + Mo(tBu)F5 → MoF5 + tBu⁻", "eV": {"ωB97M-V": 1.02, "PBE0-D3(BJ)": 1.09, "r²SCAN-D4": 1.33, "B2GP-PLYP-D3(BJ)": 1.22}, "agreement": "They agree on its sign, and span 0.31 eV (30% of ωB97M-V's).", "of_which_eV": {"zero-point": -0.26, "spin–orbit": -0.01}, "dissociation_energy_of_Mo(tBu)F5⁻_into_these_in_ωB97M-V_eV": 4.53}, {"ion pair": "e⁻ + Mo(tBu)F5 → MoF5⁻ + tBu⁺ + e⁻", "eV": {"ωB97M-V": 4.14, "PBE0-D3(BJ)": 4.43, "r²SCAN-D4": 4.99, "B2GP-PLYP-D3(BJ)": 4.54}, "agreement": "They agree on its sign, and span 0.85 eV (21% of ωB97M-V's).", "of_which_eV": {"zero-point": -0.22, "spin–orbit": 0.0}}]}, {"parts": [{"species": "Mo(tBu)F4", "name": "(tert-butyl)tetrafluoromolybdenum", "spins": {"Mo(tBu)F4": "doublet", "Mo(tBu)F4⁺": "triplet", "Mo(tBu)F4⁻": "triplet"}, "in_ωB97M-V_eV": {"adiabatic ionisation energy, to Mo(tBu)F4⁺ (as loosely held pieces)": 7.87, "adiabatic electron affinity": 2.79}, "notes": ["Mo(tBu)F4⁺ has 1 stretched or broken Mo–C bond (3.96 Å). Without the long bond, its pieces are MoF4 (Hirshfeld charge +0.14) and C4H9 (Hirshfeld charge +0.86).", "In the search's def2-SVP, the lowest form with the neutral's bonds is a singlet 0.8 eV higher, which may not be a minimum."]}, {"species": "F", "name": "fluorine atom", "spins": {"F": "doublet", "F⁺": "triplet", "F⁻": "singlet"}, "in_ωB97M-V_eV": {"adiabatic ionisation energy": 17.43, "adiabatic electron affinity": 3.34}}], "thresholds": [{"bond dissociation energy at 0 K": "Mo(tBu)F5 → Mo(tBu)F4 + F", "eV": {"ωB97M-V": 3.22, "PBE0-D3(BJ)": 3.23, "r²SCAN-D4": 3.75, "B2GP-PLYP-D3(BJ)": 3.33}, "agreement": "They agree on its sign, and span 0.53 eV (16% of ωB97M-V's).", "of_which_eV": {"zero-point": -0.11, "spin–orbit": -0.01}}, {"dissociative ionisation": "e⁻ + Mo(tBu)F5 → Mo(tBu)F4⁺ (as loosely held pieces) + F + 2 e⁻", "eV": {"ωB97M-V": 11.09, "PBE0-D3(BJ)": 11.2, "r²SCAN-D4": 11.86, "B2GP-PLYP-D3(BJ)": 11.45}, "agreement": "They agree on its sign, and span 0.77 eV (7% of ωB97M-V's).", "of_which_eV": {"zero-point": -0.22, "spin–orbit": 0.0}, "dissociation_energy_of_Mo(tBu)F5⁺_into_these_in_ωB97M-V_eV": 3.96}, {"dissociative ionisation": "e⁻ + Mo(tBu)F5 → Mo(tBu)F4 + F⁺ + 2 e⁻", "eV": {"ωB97M-V": 20.65, "PBE0-D3(BJ)": 20.66, "r²SCAN-D4": 21.28, "B2GP-PLYP-D3(BJ)": 20.69}, "agreement": "They agree on its sign, and span 0.63 eV (3% of ωB97M-V's).", "of_which_eV": {"zero-point": -0.11, "spin–orbit": 0.0}, "dissociation_energy_of_Mo(tBu)F5⁺_into_these_in_ωB97M-V_eV": 13.52}, {"dissociative attachment": "e⁻ + Mo(tBu)F5 → Mo(tBu)F4⁻ + F", "eV": {"ωB97M-V": 0.42, "PBE0-D3(BJ)": 0.62, "r²SCAN-D4": 1.32, "B2GP-PLYP-D3(BJ)": 0.64}, "agreement": "They agree on its sign, and span 0.90 eV (214% of ωB97M-V's).", "of_which_eV": {"zero-point": -0.17, "spin–orbit": 0.0}, "dissociation_energy_of_Mo(tBu)F5⁻_into_these_in_ωB97M-V_eV": 3.94}, {"dissociative attachment": "e⁻ + Mo(tBu)F5 → Mo(tBu)F4 + F⁻", "eV": {"ωB97M-V": -0.12, "PBE0-D3(BJ)": 0.01, "r²SCAN-D4": 0.47, "B2GP-PLYP-D3(BJ)": -0.03}, "agreement": "They disagree on its sign, and span 0.59 eV (492% of ωB97M-V's).", "of_which_eV": {"zero-point": -0.11, "spin–orbit": 0.0}, "dissociation_energy_of_Mo(tBu)F5⁻_into_these_in_ωB97M-V_eV": 3.4}, {"ion pair": "e⁻ + Mo(tBu)F5 → Mo(tBu)F4⁺ (as loosely held pieces) + F⁻ + e⁻", "eV": {"ωB97M-V": 7.75, "PBE0-D3(BJ)": 7.98, "r²SCAN-D4": 8.58, "B2GP-PLYP-D3(BJ)": 8.09}, "agreement": "They agree on its sign, and span 0.83 eV (11% of ωB97M-V's).", "of_which_eV": {"zero-point": -0.22, "spin–orbit": 0.0}}]}], "notes": ["In ωB97M-V the lowest dissociative ionisation here is e⁻ + Mo(tBu)F5 → MoF5 + tBu⁺ + 2 e⁻, at 7.49 eV. It's the lowest in the other methods too.", "In ωB97M-V the lowest dissociative attachment here is e⁻ + Mo(tBu)F5 → MoF5⁻ + tBu, at -2.47 eV. It's the lowest in the other methods too."]}, "structures": [{"species": "Mo(tBu)F5", "spin": "singlet", "in_ωB97X-D3(BJ)": {"parts": [{"part": "Mo", "count": 1, "Hirshfeld_charge_e": 1.02}, {"part": "tBu", "count": 1, "distances_Å": {"Mo–C": 2.182}, "Hirshfeld_charge_e": 0.06}, {"part": "F", "count": 1, "distances_Å": {"Mo–F": 1.859}, "Hirshfeld_charge_e": -0.22}, {"part": "F", "count": 2, "distances_Å": {"Mo–F": 1.836}, "Hirshfeld_charge_e": -0.19}, {"part": "F", "count": 1, "distances_Å": {"Mo–F": 1.849}, "Hirshfeld_charge_e": -0.24}, {"part": "F", "count": 1, "distances_Å": {"Mo–F": 1.836}, "Hirshfeld_charge_e": -0.22}], "angles_degrees": {"C–Mo–F": [78, 80, 85, 119, 139], "F–Mo–F": [79, 80, 82, 84, 94, 121, 125, 148, 153]}, "zero_point_energy_eV": 3.684, "atoms_Å": "Mo 0.000 0.000 0.000; C 0.466 -0.194 -2.805; C -0.255 -1.146 -1.839; C -1.731 -1.284 -2.204; C 0.394 -2.519 -1.721; H 1.555 -0.194 -2.671; H 0.094 0.842 -2.737; H 0.242 -0.533 -3.831; H -2.220 -0.313 -2.353; H -2.285 -1.846 -1.442; H -1.789 -1.847 -3.151; H -0.068 -3.101 -0.908; H 1.477 -2.464 -1.554; H 0.218 -3.071 -2.660; F -1.310 -1.203 0.540; F 1.713 -0.564 -0.343; F 0.750 1.687 -0.095; F 0.476 -0.264 1.753; F -1.459 0.961 -0.569"}}, {"species": "Mo(tBu)F5⁺", "spin": "doublet", "⟨S²⟩_in_ωB97M-V": 0.75, "starts_relaxed": {"by the learned potential": 18, "by DFT": 2}, "in_ωB97X-D3(BJ)": {"parts": [{"part": "Mo", "count": 1, "Hirshfeld_charge_e": 1.11, "Hirshfeld_spin": 0.79}, {"part": "tBu", "count": 1, "distances_Å": {"Mo–C": 3.997}, "Hirshfeld_charge_e": 0.83, "Hirshfeld_spin": 0.0}, {"part": "F", "count": 2, "distances_Å": {"Mo–F": 1.821}, "Hirshfeld_charge_e": -0.19, "Hirshfeld_spin": 0.06}, {"part": "F", "count": 1, "distances_Å": {"Mo–F": 1.935}, "Hirshfeld_charge_e": -0.24, "Hirshfeld_spin": 0.05}, {"part": "F", "count": 2, "distances_Å": {"Mo–F": 1.785}, "Hirshfeld_charge_e": -0.15, "Hirshfeld_spin": 0.01}], "angles_degrees": {"C–Mo–F": [19, 66, 95, 98, 159], "F–Mo–F": [86, 88, 92, 93, 115, 130, 178]}, "zero_point_energy_eV": 3.56, "atoms_Å": "Mo 0.000 0.000 0.000; C 1.380 -1.473 -4.232; C 0.692 -2.279 -3.210; C -0.763 -2.480 -3.303; C 1.482 -3.127 -2.303; H 2.378 -1.145 -3.916; H 0.767 -0.635 -4.588; H 1.512 -2.167 -5.089; H -1.284 -1.627 -3.755; H -1.209 -2.780 -2.346; H -0.878 -3.341 -3.996; H 0.917 -3.449 -1.419; H 2.446 -2.675 -2.036; H 1.708 -4.036 -2.900; F -0.603 -1.709 0.174; F 0.561 -0.535 -1.773; F 1.721 0.224 0.418; F -0.545 0.458 1.686; F -1.151 1.131 -0.758"}}, {"species": "Mo(tBu)F5⁻", "spin": "doublet", "⟨S²⟩_in_ωB97M-V": 0.76, "starts_relaxed": {"by the learned potential": 22, "by DFT": 3}, "in_ωB97X-D3(BJ)": {"parts": [{"part": "Mo", "count": 1, "Hirshfeld_charge_e": 0.85, "Hirshfeld_spin": 0.84}, {"part": "tBu", "count": 1, "distances_Å": {"Mo–C": 2.176}, "Hirshfeld_charge_e": -0.34, "Hirshfeld_spin": 0.0}, {"part": "F", "count": 2, "distances_Å": {"Mo–F": 1.906}, "Hirshfeld_charge_e": -0.29, "Hirshfeld_spin": 0.03}, {"part": "F", "count": 2, "distances_Å": {"Mo–F": 1.889}, "Hirshfeld_charge_e": -0.3, "Hirshfeld_spin": 0.03}, {"part": "F", "count": 1, "distances_Å": {"Mo–F": 1.921}, "Hirshfeld_charge_e": -0.34, "Hirshfeld_spin": 0.04}], "angles_degrees": {"C–Mo–F": [80, 81, 98, 99, 151], "F–Mo–F": [81, 89, 101, 103, 169, 170]}, "zero_point_energy_eV": 3.6, "atoms_Å": "Mo 0.000 0.000 0.000; C 0.764 -0.459 -2.880; C -0.040 -1.207 -1.810; C -1.512 -1.317 -2.230; C 0.544 -2.603 -1.611; H 1.810 -0.324 -2.565; H 0.345 0.537 -3.092; H 0.760 -1.037 -3.827; H -1.960 -0.332 -2.431; H -2.112 -1.807 -1.447; H -1.594 -1.922 -3.157; H -0.018 -3.163 -0.850; H 1.596 -2.548 -1.293; H 0.499 -3.170 -2.563; F -0.794 -1.578 0.716; F 1.834 -0.515 -0.076; F 0.462 1.656 -0.784; F 0.468 0.251 1.847; F -1.723 0.764 -0.103"}}], "run_times": ["ωB97X-D3(BJ) relaxations of a neutral species, with its vibrations, and its single points in four functionals and with spin–orbit coupling, and its ions at that structure, its Hartree–Fock orbitals and its dipole in small fields, in PySCF (19 atoms): 1,205 s on 16 vCPUs (AMD EPYC).", "search over the ions' shapes, conformers and spins, with the learned potential OrbMol-v2, 4 runs (6 to 19 atoms): 24 to 109 s each on 4 vCPUs (AMD EPYC).", "ωB97X-D3(BJ) relaxations of a cation, with its vibrations, and its single points in four functionals and with spin–orbit coupling, in PySCF (19 atoms): 1,879 s on 16 vCPUs (Intel Xeon).", "ωB97X-D3(BJ) relaxations of an anion, with its vibrations, and its single points in four functionals and with spin–orbit coupling, in PySCF (19 atoms): 2,062 s on 16 vCPUs (AMD EPYC).", "ωB97X-D3(BJ) relaxations of a neutral species, with its vibrations, and its single points in four functionals and with spin–orbit coupling, and its ions at that structure, its Hartree–Fock orbitals and its dipole in small fields, in PySCF, 3 runs (1 to 13 atoms): 14 to 925 s each on 4 vCPUs (AMD EPYC).", "ωB97X-D3(BJ) relaxations of a cation, with its vibrations, and its single points in four functionals and with spin–orbit coupling, in PySCF, 3 runs (1 to 13 atoms): 10 to 471 s each on 4 vCPUs (AMD EPYC).", "ωB97X-D3(BJ) relaxations of an anion, with its vibrations, and its single points in four functionals and with spin–orbit coupling, in PySCF, 3 runs (1 to 13 atoms): 13 to 2,392 s each on 4 vCPUs (AMD EPYC).", "search over shapes, conformers and spins, with the learned potential OrbMol-v2 (18 atoms): 50 s on 4 vCPUs (AMD EPYC).", "ωB97X-D3(BJ) relaxations of a neutral species, with its vibrations, and its single points in four functionals and with spin–orbit coupling, and its ions at that structure, its Hartree–Fock orbitals and its dipole in small fields, in PySCF (18 atoms): 2,303 s on 8 vCPUs (Intel Xeon).", "ωB97X-D3(BJ) relaxations of a cation, with its vibrations, and its single points in four functionals and with spin–orbit coupling, in PySCF (18 atoms): 1,543 s on 8 vCPUs (AMD EPYC).", "ωB97X-D3(BJ) relaxations of an anion, with its vibrations, and its single points in four functionals and with spin–orbit coupling, in PySCF (18 atoms): 3,168 s on 8 vCPUs (AMD EPYC)."]}